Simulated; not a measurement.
{"formula": "SrPd2Sb2", "space_group": "I4/mmm", "property": "surface energy and work function", "of": {"face": "(1 0 1)", "termination": "half a plane of Sr, with Pd at 1.07 Å beneath it as cut"}, "method": {"name": "r²SCAN on a slab", "program": "dft", "known_error": "In our r²SCAN tests, work functions were 0.2 eV too low on average and up to 0.7 (37 faces of 16 crystals), and five elements' mean surface energies within 21% of measurement; compounds' are untested."}, "notes": ["The surface stress is rough: in our test on one face of a metal, it went from 0.8 to 1.9 N/m with the mesh and the thickness.", "The cut leaves half of one plane on each side, and a face that ends in a whole plane can have very different values.", "The cut breaks 14.4 Sr–Pd (3.60 Å), 14.4 Sr–Sb (3.59 Å), 7.2 Pd–Pd (3.29 Å) and 7.2 Pd–Sb (2.67 Å) bonds per nm², for the two new faces together.", "The slab is bare and stoichiometric. A learned potential (PET-OMat) chose its cut and starting positions, from which r²SCAN relaxed it, with its middle held. A reconstruction may have been missed, and no other thickness was tried.", "The values leave out spin–orbit coupling.", "The remaining notes are on the crystal's structure and ground state.", "A real form can lie above another if it is made at high pressure or temperature. DFT can also misrank two forms, as r²SCAN puts rutile above anatase, and hcp Co above bcc."], "caution": "The crystal's structure or ground state is in some doubt; see the notes after the results.", "structure": {"cell": {"a": 4.648, "c": 11.011}, "sites": [["Sr", "2a", 0, 0, 0], ["Pd", "4d", 0, 0.5, 0.25], ["Sb", "4e", 0, 0, 0.3687]], "relaxed_in": "r²SCAN", "starting_structure": "a calculated one from the Materials Project", "slab": {"atoms": 40, "thickness_A": 17.1, "surface_cell": {"a": 6.41, "b": 9.18, "gamma": 109.3}}}, "values": {"surface_energy_J_per_m2": 0.72, "work_function_eV": 2.85, "tensile_surface_stress_averaged_over_directions_N_per_m": 0.7, "outer_atoms_move_out_from_slab_middle_A": {"Sr": -0.4}}, "ground_state": {"method": "r²SCAN", "program": "dft", "energy_above_hull_meV_per_atom": 12, "magnetic_order": "none"}, "notes_on_the_results": {"notes": ["Another cut of this face gives 0.77 J/m², as the mean of its two sides.", "The remaining notes are on the crystal's structure and ground state.", "The crystal lies 12 meV per atom above another structure of this formula, one from the Materials Project in space group P4/nmm."]}, "run_times": {"this_property": ["The learned potential PET-OMat, first guess at the structure, which DFT may not use (5 atoms): 10 s on 4 vCPUs (AMD EPYC).", "The learned potential PET-OMat, screening and relaxations of candidate slabs, 3 runs (at most 112 atoms): from 50 s (1 face) to 2.5 min (12 faces) on 16 vCPUs, summing to 4.2 min.", "r²SCAN relaxation in a fixed cell (25 atoms, 32 k-points, cell with vacuum, 5 steps): 6.0 min on 4 vCPUs (Intel Xeon Platinum 8488C).", "r²SCAN relaxation in a fixed cell, 4 runs (cell with vacuum): from 29 s (15 atoms, 64 k-points, 4 steps) to 2.6 min (40 atoms, 24 k-points, 5 steps) on 16 vCPUs (Intel Xeon), summing to 5.8 min.", "r²SCAN single point, 6 runs: from 31 s (10 atoms, 864 k-points) to 3.0 min (40 atoms, 54 k-points, cell with vacuum) on 16 vCPUs, summing to 8.7 min.", "r²SCAN single point, 4 runs: from 28 s (5 atoms, 12×12×12 k-mesh) to 2.5 min (15 atoms, 144 k-points, cell with vacuum) on 4 vCPUs, summing to 4.9 min.", "Together these used 5.8 vCPU-hours.", "These runs were for 5 cuts of its faces together."]}}